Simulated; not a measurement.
{"formula": "SrSc2O4", "space_group": "Pnma", "property": "point defect", "of": {"defect": "N on O's site", "site": ["O", "4c", 0.2925, 0.25, 0.8403]}, "method": {"name": "HSE06 supercell at one k-point, with the atoms held where r²SCAN left them after a search in PBEsol, and corrected for its size", "program": "VASP 6.6.1, with our DFT code for the band gap and the permittivities, and pydefect 0.10.1 for the correction"}, "notes": ["Only the nearest neighbours are listed, so longer bonds may be left out.", "The remaining notes are on the crystal's structure and ground state.", "The gap in r²SCAN is typically 20 to 30% too narrow, by our tests."], "caution": "Some of these results are doubtful; see the notes after them.", "structure": {"cell": {"a": 9.696, "b": 3.186, "c": 11.295}, "sites": [["Sr", "4c", 0.2447, 0.25, 0.1537], ["Sc", "4c", 0.0697, 0.25, 0.39], ["Sc", "4c", 0.0787, 0.25, 0.8939], ["O", "4c", 0.0745, 0.25, 0.5737], ["O", "4c", 0.2925, 0.25, 0.8403], ["O", "4c", 0.3835, 0.25, 0.5205], ["O", "4c", 0.4782, 0.25, 0.2834]], "relaxed_in": "r²SCAN", "starting_structure": "a calculated one from the Alexandria database"}, "values": {"host_band_gap_eV": 5.15, "stable_charges": [3, 2, 0, -1], "further_charges_may_be_stable": true, "transition_levels": [{"charges": "+3/+2", "above_valence_band_eV": 0.16, "below_conduction_band_eV": 4.99}, {"charges": "+2/0", "above_valence_band_eV": 0.9, "below_conduction_band_eV": 4.25}, {"charges": "0/-1", "above_valence_band_eV": 1.93, "below_conduction_band_eV": 3.22}]}, "ground_state": {"method": "r²SCAN", "program": "our DFT code", "energy_above_hull_meV_per_atom": 0, "magnetic_order": "none"}, "notes_on_the_results": {"notes": ["Charges from +3 to −1 were calculated, in a supercell of 84 atoms whose images lie 9.6 Å apart. There, at one mean-value k-point, away from Γ, VASP relaxed 22 defect structures with PBEsol, and then, with r²SCAN, the best at each charge that the defect held. A relaxation stops, often at its first step in the second functional, once it is predicted to gain under 4 meV more in the first or 8 meV in the second, and that gain is counted. One that runs out of steps may have up to 50 meV left. The size correction (after Kumagai and Oba) uses a static permittivity of 16 to 21 by axis. Of three sites it is on the one that is lowest at a charge of −1, by 0.17 and 0.21 eV in PBEsol. Its other charges were started only there, and on another site its levels may differ. Of the four sites that O has, only three were calculated.", "VASP then ran HSE06 on five of the defect's structures and on the perfect cell, with the atoms held. Those are the states that were stable in r²SCAN or might become so, and the hybrid hasn't tested any other charge. The valence-band top is the perfect cell's highest level, moved by r²SCAN's step from its k-point to the true top, and the gap of 5.2 eV is HSE06's by our DFT code.", "As the Fermi level rises through the gap, the defect's charge goes from +3 to +2, then 0, then −1. (+3/+2) lies 0.16 eV above the valence-band top and 4.99 eV below the conduction-band bottom. (+2/0) lies 0.90 eV above the valence-band top and 4.25 eV below the conduction-band bottom. It takes more than one electron at once, but there the charge +1 lies 0.01 eV higher, so near that a negative U isn't shown. (0/−1) lies 1.93 eV above the valence-band top and 3.22 eV below the conduction-band bottom.", "Counting from the valence-band top, the study from r²SCAN's energies, in the same gap, has (+3/+2) at 0.42 eV; (+2/+1) at 0.48 eV; (+1/0) at 0.96 eV; (0/−1) at 1.91 eV.", "At a charge of −1, it has 3 Sc at 2.09 Å and 2 Sr at 2.65 Å, where O had 3 Sc at 2.16 Å and 2 Sr at 2.67 Å. At a charge of 0, with one unpaired electron and 77% of the atoms' spin on one N, it has 3 Sc at 2.20 to 2.24 Å and 2 Sr at 2.68 Å, where O had 3 Sc at 2.16 Å and 2 Sr at 2.67 Å. At a charge of +2, with one unpaired electron and 87% of the atoms' spin on one N and one O, it has 1 O at 1.35 Å, 1 Sc at 2.34 Å and 2 Sr at 2.65 Å, where O had 3 Sc at 2.16 Å and 2 Sr at 2.67 Å (of which 2 Sc are now 2.42 Å away), and one O atom has moved 1.6 Å towards the defect's site. At a charge of +3, it has 1 O at 1.28 Å and 2 Sr at 2.74 Å, where O had 3 Sc at 2.16 Å and 2 Sr at 2.67 Å (of which 3 Sc are now 2.43 Å away), and one O atom has moved 1.6 Å towards the defect's site.", "At a charge of +3, HSE06 leaves a force of 2.3 eV/Å, net of any in the perfect cell, on an atom, so that state might gain up to some tenths of an eV by relaxing.", "That near the valence-band top, and at so high a charge, (+3/+2) may not lie in the gap at all, given the error of the correction for the cell's size.", "In the study in r²SCAN, the last hole at a charge of +3 is bound hardly more deeply, if at all, than one that traps itself in the perfect crystal, which gains 0.41 eV with its self-interaction avoided. So it may belong or pass to the host, and that charge may not be stable. HSE06 often makes so wide a gap too narrow, by a few tenths of an eV or, in the widest, by over 2 eV, so levels may lie further from one edge or both than is given, and one just inside the true gap may be missed.", "The remaining notes are on the crystal's structure and ground state.", "Only estimates put some other structures of this formula higher, so one may still be lower. They rest partly on a stored DFT result in ABINIT's r²SCAN, shifted by a fit to the scale of our DFT code's r²SCAN, and partly on a structure that a learned potential relaxed, and DFT didn't."], "on_the_method": {"known_error": "Only two deep acceptors' levels were checked, which were 0.06 and 0.13 eV deeper than measured."}}, "run_times": {"this_property": ["Our DFT code, r²SCAN single point (28 atoms, 24 k-points): 12 s on 4 vCPUs (AMD EPYC).", "Our DFT code, HSE06 single point with band energies (28 atoms, 24 k-points, bands at 1 k-point): 1.9 min on 16 vCPUs (AMD EPYC).", "Our DFT code, r²SCAN single point with band energies (28 atoms, 81 k-points, bands at 4 k-points): 7 s on 16 vCPUs (AMD EPYC).", "Our DFT code, r²SCAN DFPT Γ-point phonons, permittivity and Born charges with their ground state (28 atoms, 24 k-points, further k-points of its own for the field's response): 60 s on 16 vCPUs (AMD EPYC).", "pydefect, finite-size charge corrections, 28 runs: 2 to 5 s each on 4 vCPUs (AMD EPYC), summing to 75 s.", "Its runs, timed or not, include those on the perfect crystal, and the semilocal search for the defect's structures."]}}